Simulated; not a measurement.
{"formula": "CaSiAs2", "space_group": "I-42d", "property": "orbital make-up of the electronic states", "method": {"name": "r²SCAN, with Löwdin's projections of the states", "program": "our DFT code", "known_error": "In our tests on 61 crystals, our DFT code and VASP agreed within 0.05 eV on a centre and 1 point on a share nine times in ten, but another choice of orbitals often changes a share by 10 to 60% of itself, and typically moves a centre by 0.1 eV, or by 0.3 for an early metal's d and 0.7 for a metal's p."}, "notes": ["Our DFT code projects the states on free atoms' orbitals, made orthogonal by Löwdin's method, and our own script averages over energy, so counts and shares are approximate.", "A shell's centre is the mean energy of the middle 80% of its filled states, over all its element's atoms, and its marks are the means around their 10% and 90% points. Its count includes its share of the bonds, so a formally empty shell has one too.", "Energies are from the valence-band top, and states are counted down to −17 eV. A shell may have gaps between its marks, so its centre is a mean and needn't be a level. Weight in a distant band can pull a mark far out, and the centre too.", "The shares of the highest filled and the lowest empty state are means over any states that are degenerate with them. Those within 0.3 eV can differ, since a flatter band nearby can outweigh that state.", "The rest of the states lies in shells that aren't named, such as most elements' outer s, or in no orbital, as between the atoms. Most metals' empty p shells aren't projected on, so their neighbours' counts and shares take in part of that weight.", "The empty d shell of Ca is projected on for the shares, and not for the counts.", "The d shell of Ca is wide enough to take in part of the neighbours' states, so its weight in the filled states can be too high.", "The remaining notes are on the crystal's structure and ground state.", "The gap in r²SCAN is typically 20 to 30% too narrow, by our tests."], "structure": {"cell": {"a": 6.816, "c": 8.319}, "sites": [["Ca", "4a", 0, 0, 0], ["Si", "4b", 0, 0, 0.5], ["As", "8d", 0.322, 0.25, 0.125]], "relaxed_in": "r²SCAN", "starting_structure": "a calculated one from the Alexandria database"}, "values": {"filled_shells": {"Si 3p": {"electrons_per_atom": 2.5, "centre_eV": null, "lower_mark_eV": null, "upper_mark_eV": -2.2}, "As 4s": {"electrons_per_atom": 1.6, "centre_eV": -10.95, "lower_mark_eV": -13.0, "upper_mark_eV": -5.2}, "As 4p": {"electrons_per_atom": 4.1, "centre_eV": -2.84, "lower_mark_eV": -6.2, "upper_mark_eV": -1.1}}, "shares_within_0.3_eV_of_the_valence_band_top_percent": {"As 4p": 88, "Ca 3d": 5, "Si 3p": 2, "As 4s": 1, "the rest": 4}, "shares_within_0.3_eV_of_the_conduction_band_bottom_percent": {"Ca 3d": 36, "As 4p": 20, "Si 3p": 7, "As 4s": 4, "the rest": 33}, "shares_of_the_highest_filled_state_percent": {"As 4p": 91, "Ca 3d": 5, "Si 3p": 1, "the rest": 3}, "shares_of_the_lowest_empty_state_percent": {"Ca 3d": 40, "As 4p": 17, "Si 3p": 5, "As 4s": 4, "the rest": 34}}, "ground_state": {"method": "r²SCAN", "program": "our DFT code", "energy_above_hull_meV_per_atom": 73, "magnetic_order": "none"}, "notes_on_the_results": {"notes": ["Part of Si 3p lies far down, among the s bands, which pull its lower mark down to −11.5 eV, and can pull its centre too, which comes out at −5.53 eV, so neither is given as a value."]}, "run_times": {"this_property": ["Our DFT code, r²SCAN single point with density of states, 2 runs (8 atoms, 5×5×5 k-mesh, 12×12×12 k-mesh for the density of states): 18 to 22 s each on 16 vCPUs (AMD EPYC).", "Of these, the runs added for the analysis of the shells (methods run: r²SCAN) used 4.8 vCPU-minutes.", "Of these, the runs added for the analysis of the band edges (methods run: r²SCAN) used 5.9 vCPU-minutes.", "A calculation may also rest on runs that weren't added for it."]}}